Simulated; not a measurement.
{"formula": "CsHgIBr2", "space_group": "P2_1/m", "property": "band gap", "method": {"name": "HSE06, without phonons or spin–orbit coupling, but for the values that name the coupling", "program": "dft", "known_error": "In our tests on 150 semiconductors to which it gave 1 to 4 eV, HSE06 missed the measured gap by 0.3 eV on average, and was up to about 1 eV too narrow in ionic ones."}, "notes": ["The change that spin–orbit coupling makes to the gap is from HSE06 made self-consistent with it.", "In our tests on 16 gaps under 4 eV, HSE06 with the coupling was 0.2 eV narrower than measured on average, and it can be 1 eV narrower in an ionic crystal."], "caution": "The crystal's structure or ground state is in some doubt; see the notes after the results.", "structure": {"cell": {"a": 7.879, "b": 6.153, "c": 7.676, "beta": 92.01}, "sites": [["Cs", "2e", 0.2204, 0.25, 0.2405], ["Hg", "2e", 0.4248, 0.25, 0.7529], ["I", "2e", 0.0862, 0.25, 0.733], ["Br", "2e", 0.6462, 0.25, 0.0161], ["Br", "2e", 0.643, 0.25, 0.5032]], "relaxed_in": "r²SCAN+rVV10", "starting_structure": "a calculated one from the Alexandria database"}, "values": {"band_gap_eV": 3.17, "gap_type": "direct", "valence_top_at": "Γ", "conduction_bottom_at": "Γ", "least_direct_gap_eV": 3.17, "band_gap_with_spin_orbit_eV": 3.01, "least_direct_gap_with_spin_orbit_eV": 3.01}, "ground_state": {"method": "r²SCAN+rVV10", "program": "dft", "energy_above_hull_meV_per_atom": 13, "band_gap_eV": 2.49, "band_gap_with_spin_orbit_eV": 2.35, "magnetic_order": "none"}, "notes_on_the_results": {"notes": ["The remaining notes are on the crystal's structure and ground state.", "The crystal's relaxation moved far from the starting structure."]}, "run_times": {"this_property": ["HSE06 single point with band energies (10 atoms, 36 k-points, bands at 6 k-points): 47 s on 16 vCPUs (Intel Xeon).", "HSE06 single point (10 atoms, 12 k-points): 13 s on 16 vCPUs (Intel Xeon).", "HSE06+SOC single point (10 atoms, 12 k-points): 57 s on 16 vCPUs (Intel Xeon).", "Together these used 31 vCPU-minutes."]}}